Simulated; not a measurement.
{"formula": "Ba4CoOs2O12", "space_group": "R-3m", "property": "magnetic ground state among collinear orders", "method": {"name": "r²SCAN+U (U = 2.3 eV on Co)", "program": "dft", "known_error": "On oxides and halides with a U in our tests, it told rightly whether a magnet has a net moment or is an antiferromagnet in 158 of 184, missed measured ordered moments by 0.3 μB on average, and gave an order to 10 of 11 that really have none. Its competing phases and elements may have used any of our builds. Put on one zero, their energies agreed within 0.13 meV per atom in nine of ten, but about one magnetic run in fifty ended in another state."}, "notes": ["The moments are spins alone, and a site's is that within a sphere whose radius is about 0.4 of its atom's shortest bond. That holds only a third to three quarters of a 4d or 5d ion's spin.", "A label such as O1 counts that element's sites, in the structure's order.", "The values with spin–orbit coupling rest on a further run, with no atom moved and the spins started along c. All the others leave it out.", "The magnetic orders were compared without spin–orbit coupling, which is strong on Os, and can change which is lowest."], "caution": "Some of these results are doubtful; see the notes after them.", "structure": {"cell": {"a": 5.706, "c": 27.676}, "sites": [["Ba", "6c", 0, 0, 0.1309], ["Ba", "6c", 0, 0, 0.2914], ["Co", "3a", 0, 0, 0], ["Os", "6c", 0, 0, 0.4189], ["O", "18h", 0.1566, 0.8434, 0.4548], ["O", "18h", 0.1582, 0.8418, 0.6229]], "relaxed_in": "r²SCAN+U (U = 2.3 eV on Co)", "starting_structure": "a calculated one from the Open Quantum Materials Database"}, "values": {"magnetic_order": "ferrimagnetic", "kind_of_order_is_decided_in_this_method": false, "net_moment_μB_per_formula_unit": 1.0, "magnetisation_T": 0.045, "site_moments_μB": {"Co": 2.64, "Os": -0.42, "O1": -0.04}, "spin_polarisation_at_fermi_level_percent": -100, "whole_band_gap_of_the_insulating_spin_eV": 1.74, "with_spin_orbit": {"sizes_of_spin_moments_μB": {"Co": 2.64, "Os": 0.39}, "net_spin_moment_μB_per_formula_unit": 1.13}, "without_it_on_the_same_k_points": {"sizes_of_spin_moments_μB": {"Co": 2.64, "Os": 0.42}, "net_spin_moment_μB_per_formula_unit": 1.0}, "list_of_orders": [{"order": "the ground state's order (spins opposed in all of the Co–Os pairs at 4.06 Å, none of the Os–Os pairs at 4.49 Å and none at 5.77 Å)", "energy_meV_per_magnetic_atom": -1.8}, {"order": "parallel spins", "energy_meV_per_magnetic_atom": 0}, {"order": "spins opposed in 2/3 of the Co–Os pairs at 4.06 Å, none of the Os–Os pairs at 4.49 Å and 2/3 at 5.77 Å", "energy_meV_per_magnetic_atom": 11.5}]}, "ground_state": {"method": "r²SCAN+U", "program": "dft", "energy_above_hull_meV_per_atom": 0}, "notes_on_the_results": {"notes": ["By their coarse meshes of k-points, the list's energies can be several meV off.", "The polarisation is averaged over about 0.1 eV, and is negative since it favours the minority spin.", "The magnetic order is undecided, since the lowest states are too close to rank with confidence. One of them has a net moment of 5.0 μB per formula unit, and the values are for another. Spins are opposed in all of the Co–Os pairs at 4.06 Å and in none of the Os–Os pairs at 4.49 Å. The pairs that O bridges at over 140° are Co–O–Os at 4.06 Å (178°), all opposed.", "This is the lowest state found from 17 collinear starts. The list's distances and energies, per Co or Os atom, are from rougher runs with fewer k-points, on the structure relaxed from parallel spins. With the full k-points, and relaxed only where that promised a gain, this state lies 1.2 meV per Co or Os atom below parallel spins. Relaxing this order promised next to no gain, so its structure is the one to which the parallel start relaxed. The list leaves out further states, from +13.6 up.", "The Co and Os ions lie on a symmetry axis and, by a rough count from the net moment, may have their d level partly filled. Uniform strains that split it led to no clearly lower state, but only parallel spins, which gained nothing by it, were started from a Jahn–Teller distortion that alternates from ion to ion. So r²SCAN+U could have missed a gap that needs such a distortion, or an order of the orbitals or charges.", "The electrons with a U may settle in several states, and this is the lowest that a search found in this cell.", "It is a half-metal, with its gap in the majority spin.", "The crystal comes out as a metal with its U, which suits insulators: a U favours moments, and an order of charges or orbitals that would open a gap can be missed."]}}